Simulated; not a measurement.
{"formula": "Cs2NaBiCl6", "space_group": "Fm-3m", "property": "relaxed structure and ground state", "method": {"name": "revPBE", "program": "dft", "in_general": "The crystal is relaxed with density functional theory in a plane-wave PAW code, using revPBE, a GGA functional, with spin. DFT starts from a learned potential's guess (PET-MAD or PET-OMat) where that lies near the starting structure, and from the starting structure too where the guess goes far. A few collinear magnetic orders are tried wherever a moment survives, and the relaxation keeps the starting symmetry unless such an order lowers it. All this is at 0 K, for perfectly ordered crystals, without zero-point energy, spin–orbit coupling, a Hubbard U or long-range dispersion forces.", "caveats": ["Spin–orbit coupling, which is left out, may narrow this gap. In our tests on 266 insulators with bismuth, pooled over methods from PBE and r²SCAN to hybrids and G₀W₀, it took 0.45 eV off the gap in the median, and up to 1.7."]}, "values": {"volume_Å3_per_atom": 36.46, "density_g_per_cm3": 3.24, "formation_energy_eV_per_atom": -1.597, "band_gap_eV": 3.77, "least_direct_gap_eV": 3.89, "magnetic_order": "none"}, "structure": {"cell": {"a": 11.34}, "sites": [["Cs", "8c", 0.25, 0.25, 0.25], ["Na", "4a", 0, 0, 0], ["Bi", "4b", 0.5, 0.5, 0.5], ["Cl", "24e", 0.2572, 0, 0]], "relaxed_in": "revPBE", "starting_structure": "a measured one from the Crystallography Open Database", "before_relaxation": {"space_group": "Fm-3m", "cell": {"a": 10.843}, "sites": [["Cs", "8c", 0.25, 0.25, 0.25], ["Na", "4a", 0, 0, 0], ["Bi", "4b", 0.5, 0.5, 0.5], ["Cl", "24e", 0.2523, 0, 0]]}}, "measured": ["Measured at 298 K: a = 10.843 Å (Majher et al., Chemistry of Materials, 2019; COD 4002957). The relaxed volume is 14.4% larger. In the measured cell, the relaxed fractional coordinates put every atom within 0.06 Å of its measured place."], "notes_on_the_results": {"notes": ["Relaxed Cs₂NaBiCl₆: space group Fm-3m, 10 atoms in the primitive cell, 36.46 Å³ per atom, 3.24 g/cm³", "Neighbours: Cs has 12 Cl at 4.01 Å [CsCl₁₂ cuboctahedron]. Na has 6 Cl at 2.92 Å [NaCl₆ octahedron]. Bi has 6 Cl at 2.75 Å [BiCl₆ octahedron]. Cl has 1 Bi at 2.75 Å, 1 Na at 2.92 Å and 4 Cs at 4.01 Å.", "Formation energy: −1.597 eV per atom, from bcc Cs (space group Im-3m), bcc Na (space group Im-3m), rhombohedral Bi (space group R-3m) and Cl₂ molecules.", "Magnetism: no moments survive from a start with parallel spins.", "Band gap (revPBE): 3.77 eV, indirect, from W to L. The least direct gap is 3.89 eV, at L. Spin–orbit coupling, which is left out, may narrow this gap. In our tests on 266 insulators with bismuth, pooled over methods from PBE and r²SCAN to hybrids and G₀W₀, it took 0.45 eV off the gap in the median, and up to 1.7."]}, "run_times": {"this_calculation": ["revPBE single point (10 atoms, 3×3×3 k-mesh, spin-polarised): 4 s on 4 vCPUs (AMD EPYC).", "revPBE relaxation, 3 runs (10 atoms): from 7 s (5×5×5 k-mesh, 2 steps) to 12 s (3×3×3 k-mesh, 5 steps) on 4 vCPUs (AMD EPYC), summing to 27 s.", "revPBE single point with band energies, 2 runs (10 atoms, 3×3×3 k-mesh): 5 s (bands at 22 k-points) and 6 s (bands at 21 k-points) on 4 vCPUs (AMD EPYC).", "Together these used 2.8 vCPU-minutes."]}}